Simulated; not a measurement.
{"formula": "Na5BrCl4", "space_group": "R-3m", "property": "Bader charges", "method": {"name": "r²SCAN, with Bader's analysis of the density", "program": "our DFT code", "known_error": "In our tests on over 100 crystals, our DFT code's and VASP's mean charges of an element differed by 0.01 e in the median, and by about 0.3 e at most, in perchlorates, where our DFT code's match a calculation with all the electrons."}, "notes": ["A Bader charge is not an oxidation state: in a salt it's usually smaller, and in an alloy it also counts how the atoms share the space.", "Our own script averages the atoms' charges, and gives any maximum of the density on a bond between two like atoms of a non-metal or metalloid to those atoms.", "The remaining notes are on the crystal's structure and ground state.", "The gap of a halide in r²SCAN is typically 25 to 35% too narrow, by our tests."], "structure": {"cell": {"a": 4.015, "c": 49.162}, "sites": [["Na", "3a", 0, 0, 0], ["Na", "6c", 0, 0, 0.2029], ["Na", "6c", 0, 0, 0.3985], ["Br", "3b", 0, 0, 0.5], ["Cl", "6c", 0, 0, 0.0978], ["Cl", "6c", 0, 0, 0.3007]], "relaxed_in": "r²SCAN", "starting_structure": "a calculated one from the Materials Project"}, "values": {"mean_charges_e": {"Na": 0.88, "Br": -0.87, "Cl": -0.88}, "mean_basin_volumes_Å3": {"Na": 9.2, "Br": 40.3, "Cl": 35.6}}, "ground_state": {"method": "r²SCAN", "program": "our DFT code", "energy_above_hull_meV_per_atom": 4, "magnetic_order": "none"}, "run_times": {"this_property": ["Our DFT code, r²SCAN single point with Bader charges (10 atoms, 196 k-points): 12 s on 4 vCPUs (Intel Xeon)."]}}